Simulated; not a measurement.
{"formula": "TlHgCoCl5", "space_group": "C2/c", "property": "relaxed structure and formation energy", "method": {"name": "r²SCAN+U+rVV10 (U = 2.3 eV on Co)", "program": "our DFT code", "known_error": "On oxides and halides with a U in our tests, it missed measured formation enthalpies by 0.03 eV per atom and volumes by 2% on average. Its competing phases and elements may have used any of our builds. Put on one zero, their energies agreed within 0.13 meV per atom in nine of ten, but about one magnetic run in fifty ended in another state."}, "notes": ["A learned potential took the relaxation's first steps, and DFT finished it. No distortion of lower symmetry was looked for, except any that an order of spins or orbitals brings, so the crystal may be unstable against one.", "The values with spin–orbit coupling rest on a further run, with no atom moved and the spins started along c. All the others leave it out. In our tests on six compounds, our DFT code and VASP differed by 0.01 eV per atom on average in the coupling's effect on the formation energy.", "The hull is built from a list of measured and predicted phases of these elements, in the same method. Most of those were relaxed by a learned potential and then loosely by DFT, which in a few left the potential's cell as it was.", "The energies of the metals with a U, and of O₂, F₂ and Cl₂, each have a shift that is fitted to measured formation enthalpies.", "A label such as Cl1 counts that element's sites, in the structure's order.", "Our list of phases has no other structure of this formula, so none was compared.", "Its gap is called direct or indirect in the zone of the magnetic cell, which is twice as large as the crystal's primitive cell and folds its bands.", "In our tests on five chlorides and bromides, the gap in r²SCAN with a U was up to 1.5 eV too narrow.", "r²SCAN+U+rVV10 can choose the wrong magnetic order, or give one to a crystal that really has none."], "caution": "Some of these results are doubtful; see the notes after them.", "structure": {"cell": {"a": 8.725, "b": 11.951, "c": 8.942, "beta": 111.71}, "sites": [["Tl", "4e", 0, 0.3579, 0.25], ["Hg", "4a", 0, 0, 0], ["Co", "4e", 0, 0.6837, 0.25], ["Cl", "4e", 0, 0.0902, 0.25], ["Cl", "8f", 0.1246, 0.2095, 0.6185], ["Cl", "8f", 0.1774, 0.4237, 0.9517]], "relaxed_in": "r²SCAN+U+rVV10 (U = 2.3 eV on Co)", "before_relaxation": {"source": "a calculated one from the Alexandria database", "space_group": "C2/c", "cell": {"a": 9.007, "b": 12.091, "c": 9.295, "beta": 112.13}, "sites": [["Tl", "4e", 0, 0.3558, 0.25], ["Hg", "4a", 0, 0, 0], ["Co", "4e", 0, 0.687, 0.25], ["Cl", "4e", 0, 0.0857, 0.25], ["Cl", "8f", 0.1184, 0.2082, 0.6232], ["Cl", "8f", 0.1714, 0.4228, 0.9337]]}}, "values": {"formation_energy_eV_per_atom": -0.943, "energy_above_hull_meV_per_atom": 51, "band_gap_eV": 2.34, "gap_is_direct": false, "least_direct_gap_eV": 2.35, "density_g_per_cm3": 4.92, "volume_Å3_per_atom": 27.07, "magnetic_order": "antiferromagnetic", "kind_of_order_is_decided_in_this_method": false, "net_moment_μB_per_formula_unit": 0.0, "formation_energy_with_spin_orbit_eV_per_atom": -0.915, "band_gap_with_spin_orbit_eV": 2.33, "dimensions_of_bonding": 3, "is_polar": false, "nearest_neighbours_Å": {"Co–Cl": 2.27, "Hg–Cl": 2.48, "Tl–Cl": 3.15}, "neighbours": {"Tl": "9 Cl at 3.15 to 3.63 Å", "Hg": "6 Cl (2 at 2.48, 2 at 2.78 and 2 at 2.84 Å)", "Co": "4 Cl (2 at 2.27 and 2 at 2.29 Å) [CoCl₄ tetrahedron, angles 103 to 114°]", "Cl1": "2 Hg at 2.48 Å (129° apart) and 1 Tl at 3.20 Å", "Cl2": "1 Co at 2.27 Å, 1 Hg at 2.78 Å (Co–Cl–Hg 121°) and 2 Tl at 3.15 and 3.54 Å", "Cl3": "1 Co at 2.29 Å, 1 Hg at 2.84 Å (Co–Cl–Hg 130°) and 2 Tl at 3.22 and 3.63 Å"}, "shortest_distances_of_other_pairs_Å": {"Tl–Co": 3.89}, "lowest_mixture_of_other_formulas": [{"formula": "TlHgCl3", "space_group": "Pnma", "share_of_atoms": 0.625, "formation_energy_eV_per_atom": -0.955, "structure_is_from": "the Materials Project"}, {"formula": "CoCl2", "space_group": "R-3m", "share_of_atoms": 0.375, "formation_energy_eV_per_atom": -1.06, "structure_is_from": "the Materials Project"}], "energy_above_that_mixture_meV_per_atom": 51}, "notes_on_the_results": {"notes": ["The lowest orders that were compared lie within 1 meV per magnetic atom of each other, so in this method the crystal would order only below about 10 K, if at all, unless other pairs of spins couple more strongly.", "Through its 9 Cl, Tl shares edges with 4 Tl, 4 Hg and 3 Co, and corners with 2 Hg and 2 Co. Through its 6 Cl, Hg shares edges with 4 Tl, and corners with 2 Tl, 2 Hg (Hg–Cl–Hg 129°) and 4 Co. Through its 4 Cl, Co shares edges with 3 Tl, and corners with 2 Tl and 4 Hg.", "The formation energy is relative to hcp Tl, solid Hg, Co's fitted energy and Cl₂'s fitted energy.", "The magnetic order is undecided, since the lowest states are too close to rank with confidence.", "The gap depends on the order: in r²SCAN+U+rVV10 and on the same k-points, another state, with a net moment of 3.0 μB per formula unit, has a gap that is 0.10 eV narrower.", "Occupations of the d shells' natural orbitals, out of 1 for each spin, with U = 2.3 eV on Co: Co, majority 1.00 × 3, 0.99 × 2 and minority 0.99 × 2, 0.12, 0.11, 0.10.", "The electrons with a U may settle in several states, and this is the lowest that a search found in this cell."]}, "run_times": {"relaxation_and_ground_state": ["The learned potential PET-OMat, first guess at the structure, which DFT may not use (16 atoms): 8 s on 4 vCPUs (AMD EPYC).", "Our DFT code, r²SCAN+U+rVV10 single point, 14 runs (spin-polarised): from 12 s (16 atoms, 3×3×3 k-mesh) to 28 s (16 atoms, 24 k-points, light settings) on 16 vCPUs, summing to 4.2 min.", "Our DFT code, r²SCAN+U+rVV10 single point, 6 runs (16 atoms): from 8 s (18 k-points, light settings) to 46 s (18 k-points, spin-polarised, light settings) on 4 vCPUs, summing to 2.8 min.", "Our DFT code, r²SCAN+U+rVV10 search for the lowest filling of the orbitals, 2 runs (spin-polarised, light settings): 98 s (32 atoms, 4 k-points) and 1.9 min (16 atoms, 9 k-points) on 4 vCPUs (Intel Xeon).", "Our DFT code, r²SCAN+U+rVV10 relaxation, 4 runs (spin-polarised): from 22 s (16 atoms, 100 k-points, 2 steps) to 69 s (32 atoms, 48 k-points, 2 steps) on 16 vCPUs, summing to 3.0 min.", "Our DFT code, r²SCAN+U+rVV10 single point with band energies, 3 runs (32 atoms, spin-polarised): from 17 s (8 k-points, bands at 10 k-points) to 2.8 min (48 k-points, bands at 54 k-points) on 16 vCPUs, summing to 4.5 min.", "Our DFT code, r²SCAN+U+rVV10+SOC single point with band energies (32 atoms, 8 k-points, bands at 10 k-points): 86 s on 16 vCPUs (Intel Xeon).", "Together these used 3.9 vCPU-hours."]}}